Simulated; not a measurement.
{"formula": "CsLu7Se11", "space_group": "Cmce", "property": "the gap and the moments in a hybrid functional", "method": {"name": "a hybrid functional, starting from the crystal as relaxed in r²SCAN+rVV10", "program": "dft", "settings": {"hybrid": "B3LYP"}, "run_in": "B3LYP", "as_run": ["The DFT code calculated the crystal as relaxed in r²SCAN+rVV10, with no atom moved, in B3LYP, which has 20% exact exchange at every range, with parameters fitted to molecules."], "in_general": "Bands and any moments are made self-consistent in the hybrid from the ground state's magnetic order, with atoms held and without spin–orbit coupling. The less a crystal screens, the more exact exchange it needs. In our tests against 125 nonmagnetic solids' measured gaps, HSE06 was mostly nearer where PBE0 gave under 5 eV, which averaged 0.5 too wide. PBE0 was nearer above. Beyond 6.5 eV both fell short. The DFT code gives the levels and the moments, and our own scripts find the band edges among them."}, "notes": ["The DFT code calculated the crystal as relaxed in r²SCAN+rVV10, with no atom moved, in B3LYP, which has 20% exact exchange at every range, with parameters fitted to molecules."], "values": {"band_gap_by_B3LYP_in_eV": 2.69}, "structure": {"cell": {"a": 15.807, "b": 13.809, "c": 19.452}, "sites": [["Cs", "8f", 0, 0.0863, 0.094], ["Lu", "8c", 0.25, 0.25, 0], ["Lu", "8d", 0.375, 0, 0], ["Lu", "8f", 0, 0.0945, 0.675], ["Lu", "16g", 0.1266, 0.1741, 0.3284], ["Lu", "16g", 0.2458, 0.0817, 0.8404], ["Se", "8e", 0.25, 0.2597, 0.25], ["Se", "8f", 0, 0.0763, 0.4111], ["Se", "8f", 0, 0.2382, 0.2463], ["Se", "16g", 0.1243, 0.1639, 0.582], ["Se", "16g", 0.1261, 0.1702, 0.9174], ["Se", "16g", 0.1286, 0.0012, 0.7469], ["Se", "16g", 0.2471, 0.0858, 0.4171]], "relaxed_in": "r²SCAN+rVV10", "starting_structure": "a measured one from the Crystallography Open Database"}, "notes_on_the_results": {"notes": ["Band gap (B3LYP): 2.69 eV, indirect, from Γ to the zone-boundary point k = (1, 0, 0). The least direct gap is 2.81 eV, at Γ. r²SCAN+rVV10's own gap is 1.77 eV, and its least direct gap is 1.89 eV. Here k is in the reciprocal axes of the conventional cell."]}, "run_times": {"this_calculation": ["B3LYP single point (76 atoms, 4 k-points): 2.9 min on 32 vCPUs (Intel Xeon)."]}}